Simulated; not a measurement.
{"formula": "Cs3Li2ScBr8", "space_group": "P-3m1", "property": "Bader charges", "method": {"name": "r²SCAN+rVV10, with Bader's analysis of the density", "program": "our DFT code", "known_error": "In our tests on over 100 crystals, our DFT code's and VASP's mean charges of an element differed by 0.01 e in the median, and by about 0.3 e at most, in perchlorates, where our DFT code's match a calculation with all the electrons."}, "notes": ["Sites are numbered by element in the order of the structure's list, and are given only where an element's atoms differ by 0.05 e or more.", "A Bader charge is not an oxidation state: in a salt it's usually smaller, and in an alloy it also counts how the atoms share the space.", "Our own script averages the atoms' charges, and gives any maximum of the density on a bond between two like atoms of a non-metal or metalloid to those atoms.", "The remaining notes are on the crystal's structure and ground state.", "The gap of a halide in r²SCAN+rVV10 is typically 25 to 35% too narrow, by our tests."], "values": {"mean_charges_e": {"Cs": 0.86, "Li": 0.9, "Sc": 1.93, "Br": -0.79}, "charges_of_unlike_sites_e": {"Cs1": 0.9, "Cs2": 0.84, "Br1": -0.87, "Br2": -0.76}, "mean_basin_volumes_Å3": {"Cs": 40.0, "Li": 3.8, "Sc": 10.3, "Br": 43.6}}, "structure": {"cell": {"a": 7.532, "c": 9.902}, "sites": [["Cs", "1a", 0, 0, 0], ["Cs", "2d", "1/3", "2/3", 0.3604], ["Li", "2d", "1/3", "2/3", 0.7872], ["Sc", "1b", 0, 0, 0.5], ["Br", "2d", "1/3", "2/3", 0.0218], ["Br", "6i", 0.1617, 0.8383, 0.6602]], "relaxed_in": "r²SCAN+rVV10", "starting_structure": "a calculated one from the Alexandria database"}, "ground_state": {"method": "r²SCAN+rVV10", "program": "our DFT code", "energy_above_hull_meV_per_atom": 75, "magnetic_order": "none"}, "run_times": {"this_property": ["Our DFT code, r²SCAN+rVV10 single point with Bader charges (14 atoms, 100 k-points): 27 s on 4 vCPUs (Intel Xeon)."]}}